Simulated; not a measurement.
{"formula": "MnSnOCl2", "space_group": "Cmcm", "property": "magnetic ground state among collinear orders", "method": {"name": "r²SCAN+U+rVV10 (U = 1.7 eV on Mn)", "program": "dft", "known_error": "On oxides and halides with a U in our tests, it told rightly whether a magnet has a net moment or is an antiferromagnet in 158 of 184, missed measured ordered moments by 0.3 μB on average, and gave an order to 10 of 11 that really have none. Its competing phases and elements may have used any of our builds. Put on one zero, their energies agreed within 0.13 meV per atom in nine of ten, but about one magnetic run in fifty ended in another state."}, "notes": ["The moments are spins alone, and a site's is that within a sphere whose radius is about 0.4 of its atom's shortest bond.", "The values with spin–orbit coupling rest on a further run, with no atom moved and the spins started along c. All the others leave it out.", "In our tests on five chlorides and bromides, the gap in r²SCAN with a U was up to 1.5 eV too narrow."], "caution": "Some of these results are doubtful; see the notes after them.", "structure": {"cell": {"a": 3.485, "b": 13.85, "c": 8.502}, "sites": [["Mn", "4a", 0, 0, 0], ["Sn", "4c", 0, 0.336, 0.25], ["O", "4c", 0, 0.9335, 0.25], ["Cl", "8f", 0, 0.3774, 0.5649]], "relaxed_in": "r²SCAN+U+rVV10 (U = 1.7 eV on Mn)", "starting_structure": "a calculated one from the Alexandria database"}, "values": {"magnetic_order": "antiferromagnetic", "kind_of_order_is_decided_in_this_method": true, "net_moment_μB_per_formula_unit": 0.0, "site_moments_μB": {"Mn": [4.34, -4.34]}, "with_spin_orbit": {"sizes_of_spin_moments_μB": {"Mn": 4.34}}, "without_it_on_the_same_k_points": {"sizes_of_spin_moments_μB": {"Mn": 4.34}}, "list_of_orders": [{"order": "the ground state's order (spins opposed in all of the Mn–Mn pairs at 3.49 Å, all at 4.25 Å and half at 7.13 Å)", "energy_meV_per_magnetic_atom": -11.8}, {"order": "spins opposed in half of the Mn–Mn pairs at 3.49 Å, all at 4.25 Å and 3/4 at 7.13 Å", "energy_meV_per_magnetic_atom": -10.5}, {"order": "spins opposed in none of the Mn–Mn pairs at 3.49 Å, all at 4.25 Å and all at 7.13 Å", "energy_meV_per_magnetic_atom": -8.2}, {"order": "spins opposed in all of the Mn–Mn pairs at 3.49 Å, half at 4.25 Å and half at 7.13 Å", "energy_meV_per_magnetic_atom": -8.0}, {"order": "parallel spins", "energy_meV_per_magnetic_atom": 0}]}, "ground_state": {"method": "r²SCAN+U+rVV10", "program": "dft", "energy_above_hull_meV_per_atom": 110}, "notes_on_the_results": {"notes": ["By their coarse meshes of k-points, the list's energies can be several meV off.", "Spins are opposed in all of the Mn–Mn pairs at 3.48 Å and in all at 4.25 Å. The spins form alternating (112) layers, 2.6 Å apart.", "This is the lowest state found from ten collinear starts. The list's distances and energies, per Mn, are from rougher runs with fewer k-points, on the structure relaxed from parallel spins. With the two compared states relaxed and with the full k-points, this state lies 12.1 meV per Mn below parallel spins. The list leaves out further states, from −7.9 up."]}}